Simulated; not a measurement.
{"formula": "Y4MgRuZn2", "space_group": "R-3m", "property": "orbital make-up of the electronic states", "method": {"name": "r²SCAN, with Löwdin's projections of the states", "program": "our DFT code", "known_error": "In our tests on 61 crystals, our DFT code and VASP agreed within 0.05 eV on a centre and 1 point on a share nine times in ten, but another choice of orbitals often changes a share by 10 to 60% of itself, and typically moves a centre by 0.1 eV, or by 0.3 for an early metal's d and 0.7 for a metal's p."}, "notes": ["Our DFT code projects the states on free atoms' orbitals, made orthogonal by Löwdin's method, and our own script averages over energy, so counts and shares are approximate.", "A shell's centre is the mean energy of the middle 80% of its filled states, over all its element's atoms, and its marks are the means around their 10% and 90% points. Its count includes its share of the bonds, so a formally empty shell has one too.", "In our tests against measurement (in arXiv:1505.05245 and arXiv:2007.11150), r²SCAN put the d states of Zn and Cd 1.6 to 3.2 eV too high.", "Energies are from the Fermi level, and states are counted down to −12 eV, or −17 for Y 4d and Zn 3d. A shell may have gaps between its marks, so its centre is a mean and needn't be a level. Weight in a distant band can pull a mark far out, and the centre too.", "Densities of states are of both spins, and are converged to about 5%, except beside narrow peaks and in dips. Those at the Fermi level are averaged over about 0.1 eV, so beside a steep edge they take in its tail.", "The rest of the states lies in shells that aren't named, such as most elements' outer s, or in no orbital, as between the atoms. Most metals' empty p shells aren't projected on, so their neighbours' counts and shares take in part of that weight.", "The d shell of Y is wide enough to take in part of the neighbours' states, so its weight in the filled states and at the Fermi level can be too high."], "structure": {"cell": {"a": 5.055, "c": 24.741}, "sites": [["Y", "6c", 0, 0, 0.1329], ["Y", "6c", 0, 0, 0.3859], ["Mg", "3a", 0, 0, 0], ["Ru", "3b", 0, 0, 0.5], ["Zn", "6c", 0, 0, 0.2593]], "relaxed_in": "r²SCAN", "starting_structure": "a calculated one from the Alexandria database"}, "values": {"filled_shells": {"Y 4d": {"electrons_per_atom": 2.4, "centre_eV": -1.58, "lower_mark_eV": -3.8, "upper_mark_eV": -0.3}, "Ru 4d": {"electrons_per_atom": 7.6, "centre_eV": -1.74, "lower_mark_eV": -2.4, "upper_mark_eV": -1.1}, "Zn 3d": {"electrons_per_atom": 9.9, "centre_eV": -7.13, "lower_mark_eV": -7.2, "upper_mark_eV": -7.1}}, "states_at_the_fermi_level_per_eV_per_atom": 0.58, "mean_states_per_eV_per_atom_in_ranges_from_the_fermi_level": {"−1.5 to 0 eV": 0.72, "−0.3 to 0 eV": 0.71, "0 to 0.3 eV": 0.57, "0 to 1.5 eV": 0.56}, "shares_at_the_fermi_level_percent": {"Y 4d": 65, "Ru 4d": 6, "the rest": 28}, "states_at_the_fermi_level_per_eV_per_atom_of_its_element": {"Y 4d": 0.76, "Ru 4d": 0.3, "Zn 3d": 0.01}}, "ground_state": {"method": "r²SCAN", "program": "our DFT code", "energy_above_hull_meV_per_atom": 22, "magnetic_order": "none"}, "notes_on_the_results": {"notes": ["Within 1.5 eV of the Fermi level the density of states, per eV and atom and averaged over about 0.1 eV, is highest (1.50) at the lower end of that range. Within 1.5 eV of the Fermi level it is lowest (0.36) at +0.70 eV."]}, "run_times": {"this_property": ["Our DFT code, r²SCAN single point with density of states (8 atoms, 8×8×8 k-mesh, 15×15×15 k-mesh for the density of states): 43 s on 16 vCPUs (Intel Xeon)."]}}